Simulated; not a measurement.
{"material": "Pb(001) on HfGeO₄(112) (scheelite structure)", "family": "metal films on oxides and halides", "design": {"metal": "Pb(001)", "substrate": "HfGeO4(112)"}, "interface": "Pb(001) on HfGeO₄(112) (scheelite structure)", "metal_structure": "fcc", "model": "A clean film on a clean face, at 0 K. It is strained to a common cell with at least six of its atoms to a layer, and never to a smaller one or a multiple of that, even where the two lattices match, so it usually meets the face at many different sites. The work of adhesion is the work to part them, or twice the metal's surface energy if that is less. The contact angle follows from it by the Young–Dupré equation.", "method": "r²SCAN+rVV10 with PAW at 450 eV, in the DFT code. The learned potential PET-MAD searched for the face's reconstruction and the film's placing, and DFT relaxed the lowest that it found, with the ceramic's lower half held and the film's outer layers rigid. There is no dipole correction. Each material's crystal and surface energy, and an insulator's band edges, were calculated once beforehand, and aren't among this design's timed runs.", "check_against_measurements": {"summary": "The work of adhesion was compared with published wetting, mostly read at second hand (Harding 1970, Ogino 1973, Li 1992, Gladkikh 2015, and others). Nearly all is of liquid drops, whose works were divided by 0.78, the median ratio of the liquids' measured tensions to the calculated surface energies. On 46 pairs, changes were 0.73 J/m² off, against 0.84 for predicting none, but changes of substrate alone were no better than predicting none, and Fe, Co and Ni on silica came out about 1 J/m² too low. So the least change is supported only for a change of metal. A single contact angle, fitted to all pairs, does better, at 0.60. Pairs that reacted in the laboratory were left out, though some are allowed here, such as Ti on MgO. The angle was not scored, and the height and the barrier are unchecked. Three pairs that were found later, on Y₂O₃ and BaTiO₃, were missed by 0.4 to 0.6 J/m², and leave those figures nearly as they are. Only 16 of the listed crystals were compared, so the rest are unchecked, as are films of Sb, Bi and compounds.", "properties": {"work of adhesion": {"bar": "missed, with an error in a change of 0.73 J/m² where at most 0.45 was allowed, and 73% of signs right where 80% were needed", "least_change_taken_as_resolved": "0.8 J/m²"}}, "failed": {"a work of adhesion's change between two substrates": "an error in a change of 0.68 J/m², against a bar of 0.45 and 0.60 for predicting no change"}}, "warnings": ["To fit the cell, the film is strained by over 7% in one direction, far more than a thick film would hold. The work to part is that strained film's, while the metal's surface energy, which sets the contact angle and caps the work of adhesion, is the unstrained one."], "work_of_adhesion_J_per_m2": 0.93, "work_to_part_J_per_m2": 0.96, "work_to_part_before_sides_relax_J_per_m2": 1.72, "work_to_part_by_PET_MAD_J_per_m2": 0.64, "given_back_as_sides_relax_J_per_m2": {"film": 0.16, "ceramic": 0.6}, "contact_angle_degrees": 0, "metal_surface_energy_J_per_m2": 0.47, "ceramic_surface_energy_mean_of_both_faces_J_per_m2": 1.83, "first_layer_above_highest_ceramic_atom_angstrom": 1.89, "first_layer_to_nearest_ceramic_atom": {"Pb–O": {"least_angstrom": 2.31, "mean_angstrom": 2.72, "film_atoms": 10, "film_atoms_near_the_least": 6, "near_means_within_angstrom": 0.35}, "Pb–Ge": {"least_angstrom": 2.79, "mean_angstrom": 3.57, "film_atoms": 10, "film_atoms_near_the_least": 3, "near_means_within_angstrom": 0.35}, "Pb–Hf": {"least_angstrom": 3.46, "mean_angstrom": 3.82, "film_atoms": 10, "film_atoms_near_the_least": 7, "near_means_within_angstrom": 0.35}}, "in_the_top_angstrom_of_a_cell_of_the_bare_face": "5 O", "area_angstrom2": 128.7, "film_principal_strains": [0.0723, -0.0219], "angle_as_laid_between_film_shortest_in_plane_bond_and_face_shortest_repeat_degrees": 0.0, "k_mesh": [4, 2, 1], "electron_barrier_with_HSE06_edges_eV": 2.84, "ceramic_HSE06_gap_on_its_mesh_eV": 6.27, "barrier_range_over_the_middle_atoms_eV": 0.85, "barrier_definition": "The bulk's HSE06 conduction edge, lined up on the electrostatic potential at the slab's middle atoms, less the slab's r²SCAN+rVV10 Fermi level. The range is the span of those atoms' line-ups. That span is between single sites of a thin, relaxed slab, and isn't the mean's error. In 173 test designs the innermost atoms alone moved the mean by at most about 0.25 eV.", "bulk_HSE06_and_r2SCAN_edges_seconds_on_16_CPUs": 67, "crystals": ["HfGeO₄ is indexed in I41/a, with a = 4.846 Å, c = 10.479 Å, as DFT relaxed it. It started from the Crystallography Open Database's entry 1001684, which PET-MAD relaxed first."], "structure_relaxed_by_PET_MAD": {"cell_angstrom": [[-6.853, 0.0, 0.0], [0.0, -18.781, 0.0], [0.0, 0.0, 28.546]], "elements": ["O", "O", "O", "O", "O", "O", "O", "O", "O", "O", "O", "O", "Ge", "Ge", "Ge", "Ge", "Ge", "Ge", "Hf", "Hf", "Hf", "Hf", "Hf", "Hf", "O", "O", "O", "O", "O", "O", "O", "O", "O", "O", "O", "O", "O", "O", "O", "O", "O", "O", "O", "O", "O", "O", "O", "O", "Ge", "Ge", "Ge", "Hf", "Hf", "Hf", "Hf", "Hf", "Hf", "Ge", "Ge", "Ge", "O", "O", "O", "O", "O", "O", "O", "O", "O", "O", "O", "O", "O", "O", "O", "O", "O", "O", "O", "O", "O", "O", "O", "O", "Ge", "Ge", "Ge", "Hf", "Hf", "Hf", "Ge", "Ge", "Ge", "Hf", "Hf", "Hf", "O", "O", "O", "O", "O", "O", "O", "O", "O", "O", "O", "O", "Pb", "Pb", "Pb", "Pb", "Pb", "Pb", "Pb", "Pb", "Pb", "Pb", "Pb", "Pb", "Pb", "Pb", "Pb", "Pb", "Pb", "Pb", "Pb", "Pb", "Pb", "Pb", "Pb", "Pb", "Pb", "Pb", "Pb", "Pb", "Pb", "Pb", "Pb", "Pb", "Pb", "Pb", "Pb", "Pb", "Pb", "Pb", "Pb", "Pb"], "positions_angstrom": [[-4.477, -11.488, 5.5], [-4.477, -5.228, 5.5], [-4.477, -17.748, 5.5], [-1.642, -11.276, 5.956], [-1.642, -5.016, 5.956], [-1.642, -17.536, 5.956], [-0.134, -7.245, 5.787], [-0.134, -0.985, 5.787], [-0.134, -13.505, 5.787], [-3.188, -7.73, 6.148], [-3.188, -1.47, 6.148], [-3.188, -13.99, 6.148], [-1.65, -6.818, 6.524], [-1.65, -0.558, 6.524], [-1.65, -13.078, 6.524], [-0.171, -10.164, 6.681], [-0.171, -3.904, 6.681], [-0.171, -16.425, 6.681], [-5.12, -6.795, 6.543], [-5.12, -0.535, 6.543], [-5.12, -13.055, 6.543], [-3.523, -10.111, 6.601], [-3.523, -3.851, 6.601], [-3.523, -16.371, 6.601], [-5.503, -9.225, 6.473], [-5.503, -2.965, 6.473], [-5.503, -15.485, 6.473], [-1.54, -9.323, 7.36], [-1.54, -3.063, 7.36], [-1.54, -15.583, 7.36], [-6.332, -11.527, 7.523], [-6.332, -5.266, 7.523], [-6.332, -17.787, 7.523], [-3.671, -11.814, 7.761], [-3.671, -5.554, 7.761], [-3.671, -18.074, 7.761], [-1.395, -6.937, 8.318], [-1.395, -0.677, 8.318], [-1.395, -13.198, 8.318], [-5.445, -7.221, 8.663], [-5.445, -0.961, 8.663], [-5.445, -13.481, 8.663], [-3.692, -9.315, 8.645], [-3.692, -3.055, 8.645], [-3.692, -15.575, 8.645], [-6.65, -9.656, 9.286], [-6.65, -3.396, 9.286], [-6.65, -15.916, 9.286], [-5.14, -8.756, 9.482], [-5.14, -2.496, 9.482], [-5.14, -15.016, 9.482], [-1.713, -8.756, 9.482], [-1.713, -2.496, 9.482], [-1.713, -15.016, 9.482], [0.0, -11.886, 9.482], [0.0, -5.626, 9.482], [0.0, -18.146, 9.482], [-3.426, -11.886, 9.482], [-3.426, -5.626, 9.482], [-3.426, -18.147, 9.482], [-1.913, -10.97, 9.67], [-1.916, -4.709, 9.663], [-1.915, -17.234, 9.674], [-4.909, -11.348, 10.294], [-4.915, -5.096, 10.286], [-4.915, -17.605, 10.286], [-3.088, -7.186, 10.255], [-3.097, -0.918, 10.282], [-3.094, -13.441, 10.262], [-0.303, -7.404, 10.664], [-0.31, -1.142, 10.668], [-0.307, -13.658, 10.684], [-4.814, -8.826, 11.2], [-4.825, -2.574, 11.2], [-4.813, -15.097, 11.214], [-2.09, -9.129, 11.545], [-2.118, -2.891, 11.536], [-2.136, -15.405, 11.516], [-0.18, -11.18, 11.696], [-0.203, -4.962, 11.667], [-0.19, -17.43, 11.662], [-3.201, -11.579, 12.325], [-3.233, -5.339, 12.303], [-3.259, -17.852, 12.338], [-1.644, -10.544, 12.617], [-1.681, -4.338, 12.584], [-1.701, -16.863, 12.546], [-3.346, -7.539, 12.29], [-3.385, -1.327, 12.323], [-3.35, -13.763, 12.303], [0.017, -7.541, 12.412], [0.029, -1.339, 12.418], [0.052, -13.796, 12.432], [-5.096, -10.576, 12.303], [-5.121, -4.337, 12.274], [-5.131, -16.856, 12.275], [-5.339, -6.608, 12.858], [-5.352, -0.362, 12.803], [-5.308, -12.855, 12.801], [-1.502, -7.095, 13.235], [-1.505, -0.859, 13.203], [-1.486, -13.444, 13.277], [0.35, -9.11, 13.2], [0.319, -2.921, 13.151], [0.421, -15.374, 13.214], [-3.885, -9.116, 13.525], [-3.916, -2.94, 13.524], [-3.822, -15.314, 13.637], [-8.238, -22.569, 15.35], [-8.424, -18.954, 15.593], [-8.568, -15.518, 14.983], [-8.436, -11.084, 15.42], [-8.519, -26.39, 15.733], [-11.734, -22.08, 15.604], [-11.874, -18.646, 15.721], [-12.02, -14.996, 15.52], [-11.929, -11.529, 15.812], [-11.976, -26.98, 15.211], [-10.24, -24.368, 17.644], [-10.122, -20.589, 18.049], [-10.202, -16.83, 17.945], [-10.134, -13.266, 17.9], [-10.275, -9.525, 18.0], [-6.822, -24.539, 17.87], [-6.699, -20.469, 18.086], [-6.782, -16.958, 18.053], [-6.742, -13.078, 18.139], [-6.789, -9.475, 18.061], [-8.449, -22.542, 20.569], [-8.449, -18.786, 20.569], [-8.449, -15.029, 20.569], [-8.449, -11.273, 20.569], [-8.449, -26.298, 20.569], [-11.876, -22.542, 20.569], [-11.876, -18.786, 20.569], [-11.876, -15.029, 20.569], [-11.876, -11.273, 20.569], [-11.876, -26.298, 20.569], [-10.163, -24.42, 23.046], [-10.163, -20.664, 23.046], [-10.163, -16.908, 23.046], [-10.163, -13.151, 23.046], [-10.163, -9.395, 23.046], [-6.736, -24.42, 23.046], [-6.736, -20.664, 23.046], [-6.736, -16.908, 23.046], [-6.736, -13.151, 23.046], [-6.736, -9.395, 23.046]]}, "structure_relaxed_by_DFT": {"cell_angstrom": [[-6.853, 0.0, 0.0], [0.0, -18.781, 0.0], [0.0, 0.0, 28.546]], "elements": ["O", "O", "O", "O", "O", "O", "O", "O", "O", "O", "O", "O", "Ge", "Ge", "Ge", "Ge", "Ge", "Ge", "Hf", "Hf", "Hf", "Hf", "Hf", "Hf", "O", "O", "O", "O", "O", "O", "O", "O", "O", "O", "O", "O", "O", "O", "O", "O", "O", "O", "O", "O", "O", "O", "O", "O", "Ge", "Ge", "Ge", "Hf", "Hf", "Hf", "Hf", "Hf", "Hf", "Ge", "Ge", "Ge", "O", "O", "O", "O", "O", "O", "O", "O", "O", "O", "O", "O", "O", "O", "O", "O", "O", "O", "O", "O", "O", "O", "O", "O", "Ge", "Ge", "Ge", "Hf", "Hf", "Hf", "Ge", "Ge", "Ge", "Hf", "Hf", "Hf", "O", "O", "O", "O", "O", "O", "O", "O", "O", "O", "O", "O", "Pb", "Pb", "Pb", "Pb", "Pb", "Pb", "Pb", "Pb", "Pb", "Pb", "Pb", "Pb", "Pb", "Pb", "Pb", "Pb", "Pb", "Pb", "Pb", "Pb", "Pb", "Pb", "Pb", "Pb", "Pb", "Pb", "Pb", "Pb", "Pb", "Pb", "Pb", "Pb", "Pb", "Pb", "Pb", "Pb", "Pb", "Pb", "Pb", "Pb"], "positions_angstrom": [[-4.477, -11.488, 5.5], [-4.477, -5.228, 5.5], [-4.477, -17.748, 5.5], [-1.642, -11.276, 5.956], [-1.642, -5.016, 5.956], [-1.642, -17.536, 5.956], [-0.134, -7.245, 5.787], [-0.134, -0.985, 5.787], [-0.134, -13.505, 5.787], [-3.188, -7.73, 6.148], [-3.188, -1.47, 6.148], [-3.188, -13.99, 6.148], [-1.65, -6.818, 6.524], [-1.65, -0.558, 6.524], [-1.65, -13.078, 6.524], [-0.171, -10.164, 6.681], [-0.171, -3.904, 6.681], [-0.171, -16.425, 6.681], [-5.12, -6.795, 6.543], [-5.12, -0.535, 6.543], [-5.12, -13.055, 6.543], [-3.523, -10.111, 6.601], [-3.523, -3.851, 6.601], [-3.523, -16.371, 6.601], [-5.503, -9.225, 6.473], [-5.503, -2.965, 6.473], [-5.503, -15.485, 6.473], [-1.54, -9.323, 7.36], [-1.54, -3.063, 7.36], [-1.54, -15.583, 7.36], [-6.332, -11.527, 7.523], [-6.332, -5.266, 7.523], [-6.332, -17.787, 7.523], [-3.671, -11.814, 7.761], [-3.671, -5.554, 7.761], [-3.671, -18.074, 7.761], [-1.395, -6.937, 8.318], [-1.395, -0.677, 8.318], [-1.395, -13.198, 8.318], [-5.445, -7.221, 8.663], [-5.445, -0.961, 8.663], [-5.445, -13.481, 8.663], [-3.692, -9.315, 8.645], [-3.692, -3.055, 8.645], [-3.692, -15.575, 8.645], [-6.65, -9.656, 9.286], [-6.65, -3.396, 9.286], [-6.65, -15.916, 9.286], [-5.14, -8.756, 9.482], [-5.14, -2.496, 9.482], [-5.14, -15.016, 9.482], [-1.713, -8.756, 9.482], [-1.713, -2.496, 9.482], [-1.713, -15.016, 9.482], [0.0, -11.886, 9.482], [0.0, -5.626, 9.482], [0.0, -18.146, 9.482], [-3.426, -11.886, 9.482], [-3.426, -5.626, 9.482], [-3.426, -18.147, 9.482], [-1.912, -10.97, 9.638], [-1.916, -4.707, 9.628], [-1.914, -17.232, 9.642], [-4.907, -11.339, 10.272], [-4.916, -5.089, 10.262], [-4.913, -17.595, 10.265], [-3.089, -7.184, 10.237], [-3.098, -0.919, 10.262], [-3.095, -13.443, 10.242], [-0.286, -7.408, 10.633], [-0.298, -1.143, 10.646], [-0.295, -13.659, 10.662], [-4.8, -8.826, 11.183], [-4.802, -2.587, 11.182], [-4.8, -15.101, 11.197], [-2.09, -9.127, 11.516], [-2.106, -2.886, 11.519], [-2.129, -15.398, 11.491], [-0.178, -11.182, 11.664], [-0.205, -4.957, 11.641], [-0.192, -17.428, 11.639], [-3.193, -11.567, 12.288], [-3.227, -5.317, 12.273], [-3.247, -17.836, 12.307], [-1.63, -10.531, 12.612], [-1.663, -4.323, 12.606], [-1.692, -16.849, 12.549], [-3.349, -7.52, 12.279], [-3.38, -1.316, 12.317], [-3.351, -13.752, 12.292], [0.029, -7.53, 12.385], [0.028, -1.336, 12.404], [0.057, -13.779, 12.414], [-5.088, -10.566, 12.301], [-5.123, -4.336, 12.27], [-5.128, -16.854, 12.274], [-5.332, -6.595, 12.803], [-5.344, -0.36, 12.743], [-5.304, -12.848, 12.765], [-1.495, -7.073, 13.169], [-1.502, -0.844, 13.175], [-1.482, -13.429, 13.252], [0.345, -9.108, 13.145], [0.322, -2.918, 13.116], [0.416, -15.364, 13.165], [-3.887, -9.099, 13.491], [-3.918, -2.909, 13.505], [-3.816, -15.299, 13.593], [-8.316, -22.674, 15.436], [-8.453, -18.873, 15.581], [-8.509, -15.458, 14.966], [-8.489, -11.07, 15.413], [-8.518, -26.464, 15.648], [-11.72, -22.126, 15.576], [-11.893, -18.49, 15.662], [-11.972, -15.129, 15.533], [-11.981, -11.475, 15.762], [-11.968, -27.012, 15.246], [-10.287, -24.584, 17.639], [-10.183, -20.486, 17.976], [-10.169, -16.855, 17.958], [-10.225, -13.21, 17.836], [-10.278, -9.481, 18.031], [-6.922, -24.654, 17.862], [-6.734, -20.425, 17.969], [-6.803, -16.997, 18.08], [-6.764, -13.074, 18.032], [-6.802, -9.481, 18.063], [-8.449, -22.538, 20.456], [-8.449, -18.782, 20.456], [-8.449, -15.026, 20.456], [-8.449, -11.27, 20.456], [-8.449, -26.294, 20.456], [-11.875, -22.538, 20.456], [-11.875, -18.782, 20.456], [-11.875, -15.026, 20.456], [-11.875, -11.27, 20.456], [-11.875, -26.294, 20.456], [-10.162, -24.416, 22.933], [-10.162, -20.66, 22.933], [-10.162, -16.904, 22.933], [-10.162, -13.148, 22.933], [-10.162, -9.392, 22.933], [-6.736, -24.416, 22.933], [-6.736, -20.66, 22.933], [-6.736, -16.904, 22.933], [-6.736, -13.148, 22.933], [-6.736, -9.392, 22.933]]}, "work_of_adhesion_is_capped": "The calculated work to part is larger than the metal's own work of cohesion, so the work of adhesion is the latter. The work to part is the interface's, and a margin of under about 0.1 J/m² doesn't settle which would break first.", "run_times": ["search of a film's placings with PET-MAD (148 atoms): 180 s on 16 vCPUs (AMD EPYC).", "r²SCAN+rVV10 relaxation of a slab, 5 runs (40 to 148 atoms): 41 to 2,266 s each on 16 vCPUs (Intel Xeon).", "r²SCAN+rVV10 levels of a slab (148 atoms): 140 s on 16 vCPUs (AMD EPYC)."]}